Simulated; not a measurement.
{"formula": "Cu4Zr7S16", "space_group": "R3m", "property": "point defect", "of": {"defect": "Sm on Cu's site", "site": ["Cu", "3a", 0, 0, 0.2866]}, "method": {"name": "HSE06 supercell at one k-point, with the atoms held where r²SCAN left them after a search in PBEsol, and corrected for its size, with the 4f electrons of Sm held in the core, as many as Sm³⁺ has", "program": "VASP 6.6.1, with our DFT code for the band gap and the permittivities, and pydefect 0.10.1 for the correction", "known_error": "This sort of defect wasn't checked systematically, but donors' levels deeper than 0.1 eV were 0.3 eV from measured ones on average, and anion vacancies' 0.5 eV; any level at which the 4f shell of Sm gains or loses an electron is missing, and so is any charge that needs one."}, "notes": ["Only the nearest neighbours are listed, so longer bonds may be left out.", "A shallow level's depth isn't the hybrid's own, since the model takes its mass and permittivity from the study in r²SCAN.", "The remaining notes are on the crystal's structure and ground state.", "r²SCAN puts Cu's and Ag's filled d levels too high, so such a compound's gap is typically 0.6 to 1.1 eV too narrow, and can close."], "caution": "Some of these results are doubtful; see the notes after them.", "values": {"host_band_gap_eV": 1.09, "stable_charges": [2, 1, 0], "further_charges_may_be_stable": true, "transition_levels": [{"charges": "+2/+1", "above_valence_band_eV": 1.06, "below_conduction_band_eV": 0.03, "kind": "shallow donor"}, {"charges": "+1/0", "above_valence_band_eV": 1.09, "below_conduction_band_eV": 0.0, "kind": "shallow donor"}]}, "structure": {"cell": {"a": 7.424, "c": 35.788}, "sites": [["Cu", "3a", 0, 0, 0], ["Cu", "3a", 0, 0, 0.119], ["Cu", "3a", 0, 0, 0.2866], ["Cu", "3a", 0, 0, 0.6202], ["Zr", "3a", 0, 0, 0.8099], ["Zr", "9b", 0.1616, 0.8384, 0.3891], ["Zr", "9b", 0.1676, 0.8324, 0.8931], ["S", "3a", 0, 0, 0.1845], ["S", "3a", 0, 0, 0.4304], ["S", "3a", 0, 0, 0.6838], ["S", "3a", 0, 0, 0.9341], ["S", "9b", 0.1612, 0.8388, 0.7658], ["S", "9b", 0.1678, 0.8322, 0.2642], ["S", "9b", 0.1694, 0.8306, 0.0176], ["S", "9b", 0.1743, 0.8257, 0.5178]], "relaxed_in": "r²SCAN", "starting_structure": "a guess, made by putting other elements into another crystal's structure, and relaxing or resizing it with learned potentials"}, "ground_state": {"method": "r²SCAN", "program": "our DFT code", "energy_above_hull_meV_per_atom": 0, "magnetic_order": "none"}, "notes_on_the_results": {"notes": ["Charges from +2 to 0 were calculated, in a supercell of 81 atoms whose images lie 12.7 Å apart. There, at one mean-value k-point, away from Γ, VASP relaxed twelve defect structures with PBEsol, and then, with r²SCAN, the best at each charge that the defect held. A relaxation stops, often at its first step in the second functional, once it is predicted to gain under 4 meV more in the first or 8 meV in the second, and that gain is counted. One that runs out of steps may have up to 50 meV left. The size correction (after Kumagai and Oba) uses a static permittivity of 18 to 30 by axis, from our DFT code's perturbation theory with r²SCAN. That functional gives this crystal a direct gap of only 0.46 eV, so the permittivity is a rough one, from a coarse k-mesh that avoids the points of high symmetry. Of three sites it is on the one that is lowest at a charge of +2, by 0.56 and 0.65 eV in PBEsol. Its other charges were started only there, and on another site its levels may differ. Of the four sites that Cu has, only three were calculated.", "VASP then ran HSE06 on two of the defect's structures and on the perfect cell, with the atoms held. Those are the states that were stable in r²SCAN or might become so, and the hybrid hasn't tested any other charge. The valence-band top is the perfect cell's highest level, moved by r²SCAN's step from its k-point to the true top, and the gap of 1.1 eV is HSE06's by our DFT code.", "As the Fermi level rises through the gap, the defect's charge goes from +2 to +1, then 0. (+2/+1) is shallow: no deeper state of its electron was found, and a hydrogen-like model with a calculated band mass of 0.37 free-electron masses binds it by roughly 0.031 eV. (+1/0) is shallow: no deeper state of its electron was found, and a hydrogen-like model with a calculated band mass of 0.37 free-electron masses binds it by under 0.01 eV. No negative state was found to be stable in the gap.", "Counting from the valence-band top, the study from r²SCAN's energies, in the same gap, has (+2/+1) shallow, about 0.031 eV from the conduction-band bottom by a hydrogen-like model; (+1/0) shallow, under 0.01 eV from the conduction-band bottom by a hydrogen-like model.", "At a charge of +2, it has 6 S at 2.74 Å, where Cu had 3 S at 2.30 Å, and lies 0.8 Å off the site.", "In HSE06 some of the charge is in a band at a charge of +1, so that state is left out.", "The 4f electrons of Sm are held in the core, so any band edge, level or trapping that they would bring is left out. No run was made at a negative charge, since the search stops where PBEsol shows no level of the defect's own for more electrons, so such a state isn't ruled out.", "These further numbers aren't settled. A state at a charge of +1 isn't counted, since some of the charge is in a band. If it is counted, then by HSE06's own states, at +2 and +1, (+2/+1) lies 0.28 eV inside the conduction band. The energy of so spread an electron depends on the cell. At its one k-point, the perfect crystal's lowest empty level lies 0.43 eV above the conduction-band bottom, and the electron gains up to 0.08 eV by exchange with itself."]}, "run_times": {"this_property": ["Our DFT code, r²SCAN single point (27 atoms, 25 k-points): 12 s on 4 vCPUs (AMD EPYC).", "Our DFT code, HSE06 single point (27 atoms, 32 k-points): 97 s on 32 vCPUs (Intel Xeon).", "Our DFT code, r²SCAN single point with band energies (27 atoms, 32 k-points, bands at 4 k-points): 12 s on 4 vCPUs (AMD EPYC).", "Our DFT code, r²SCAN DFPT permittivity and Born charges with their ground state (27 atoms, 25 k-points): 15 min on 16 vCPUs (AMD EPYC).", "Our DFT code, r²SCAN DFPT Γ-point phonons with their ground state (27 atoms, 25 k-points): 4.1 h on 16 vCPUs (Intel Xeon).", "pydefect, finite-size charge corrections, 10 runs: 2 to 3 s each on 4 vCPUs (AMD EPYC), summing to 27 s.", "Its runs, timed or not, include those on the perfect crystal, and the semilocal search for the defect's structures."]}}